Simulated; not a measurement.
{"formula": "La2Pd4AuSn3", "space_group": "P-4m2", "property": "Bader charges", "method": {"name": "r²SCAN, with Bader's analysis of the density", "program": "our DFT code", "known_error": "In our tests on over 100 crystals, our DFT code's and VASP's mean charges of an element differed by 0.01 e in the median, and by about 0.3 e at most, in perchlorates, where our DFT code's match a calculation with all the electrons."}, "notes": ["A Bader charge is not an oxidation state: in a salt it's usually smaller, and in an alloy it also counts how the atoms share the space.", "Our own script averages the atoms' charges, and gives any maximum of the density on a bond between two like atoms of a non-metal or metalloid to those atoms.", "Electrons between the atoms, as in an electride, count as an atom's unless the density has a maximum there.", "The values leave out spin–orbit coupling."], "structure": {"cell": {"a": 4.562, "c": 10.754}, "sites": [["La", "2g", 0, 0.5, 0.2571], ["Pd", "1a", 0, 0, 0], ["Pd", "1b", 0.5, 0.5, 0], ["Pd", "2g", 0, 0.5, 0.6345], ["Au", "1c", 0.5, 0.5, 0.5], ["Sn", "1d", 0, 0, 0.5], ["Sn", "2g", 0, 0.5, 0.8745]], "relaxed_in": "r²SCAN", "starting_structure": "a calculated one from the Alexandria database"}, "values": {"mean_charges_e": {"La": 1.65, "Pd": -0.79, "Au": -0.63, "Sn": 0.17}, "mean_basin_volumes_Å3": {"La": 23.3, "Pd": 22.0, "Au": 23.1, "Sn": 22.1}}, "ground_state": {"method": "r²SCAN", "program": "our DFT code", "energy_above_hull_meV_per_atom": 35, "magnetic_order": "none"}, "run_times": {"this_property": ["Our DFT code, r²SCAN single point with Bader charges (10 atoms, 384 k-points): 36 s on 4 vCPUs (AMD EPYC)."]}}